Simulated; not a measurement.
{"formula": "La3SiN4F", "space_group": "Pnma", "property": "orbital make-up of the electronic states", "method": {"name": "r²SCAN, with Löwdin's projections of the states", "program": "our DFT code", "known_error": "In our tests on 61 crystals, our DFT code and VASP agreed within 0.05 eV on a centre and 1 point on a share nine times in ten, but another choice of orbitals often changes a share by 10 to 60% of itself, and typically moves a centre by 0.1 eV, or by 0.3 for an early metal's d and 0.7 for a metal's p."}, "notes": ["Our DFT code projects the states on free atoms' orbitals, made orthogonal by Löwdin's method, and our own script averages over energy, so counts and shares are approximate.", "A shell's centre is the mean energy of the middle 80% of its filled states, over all its element's atoms, and its marks are the means around their 10% and 90% points. Its count includes its share of the bonds, so a formally empty shell has one too.", "What a shell has below the lowest energy that is counted, as in the 2s bands of N, O and F, is left out, so its count can be short.", "Energies are from the valence-band top, and states are counted down to −12 eV. A shell may have gaps between its marks, so its centre is a mean and needn't be a level. Weight in a distant band can pull a mark far out, and the centre too.", "The shares of the highest filled and the lowest empty state are means over any states that are degenerate with them. Those within 0.3 eV can differ, since a flatter band nearby can outweigh that state.", "The rest of the states lies in shells that aren't named, such as most elements' outer s, or in no orbital, as between the atoms. Most metals' empty p shells aren't projected on, so their neighbours' counts and shares take in part of that weight.", "The d shell of La is wide enough to take in part of the neighbours' states, so its weight in the filled states can be too high.", "The f shell of La is empty in the free atom, so its count is mixed in from other states, and its weight in the filled states depends much on the projection.", "r²SCAN puts the empty f levels of La too low, so their share of the lowest empty states can be too high.", "The remaining notes are on the crystal's structure and ground state.", "The gap in r²SCAN is typically 20 to 30% too narrow, by our tests."], "values": {"filled_shells": {"La 5d": {"electrons_per_atom": 1.3, "centre_eV": -2.4, "lower_mark_eV": -5.4, "upper_mark_eV": -0.8}, "La 4f": {"electrons_per_atom": 0.2, "centre_eV": -1.57, "lower_mark_eV": -4.5, "upper_mark_eV": -0.4}, "Si 3p": {"electrons_per_atom": 0.9, "centre_eV": -3.42, "lower_mark_eV": -3.9, "upper_mark_eV": -2.4}, "N 2p": {"electrons_per_atom": 4.1, "centre_eV": -1.86, "lower_mark_eV": -4.1, "upper_mark_eV": -0.5}, "F 2p": {"electrons_per_atom": 5.5, "centre_eV": -6.07, "lower_mark_eV": -6.3, "upper_mark_eV": -5.6}}, "shares_within_0.3_eV_of_the_valence_band_top_percent": {"N 2p": 82, "La 5d": 7, "La 4f": 7, "the rest": 3}, "shares_within_0.3_eV_of_the_conduction_band_bottom_percent": {"La 5d": 61, "La 4f": 28, "N 2p": 5, "the rest": 5}, "shares_of_the_highest_filled_state_percent": {"N 2p": 83, "La 4f": 8, "La 5d": 7, "the rest": 2}, "shares_of_the_lowest_empty_state_percent": {"La 5d": 70, "La 4f": 18, "N 2p": 6, "the rest": 6}}, "structure": {"cell": {"a": 9.936, "b": 7.739, "c": 6.9}, "sites": [["La", "4c", 0.0335, 0.25, 0.0861], ["La", "8d", 0.1624, 0.0253, 0.5995], ["Si", "4c", 0.3935, 0.25, 0.809], ["N", "4c", 0.2232, 0.25, 0.8731], ["N", "4c", 0.4925, 0.25, 0.0199], ["N", "8d", 0.0777, 0.5568, 0.1906], ["F", "4c", 0.2736, 0.25, 0.3378]], "relaxed_in": "r²SCAN", "starting_structure": "a calculated one from the Materials Project"}, "ground_state": {"method": "r²SCAN", "program": "our DFT code", "energy_above_hull_meV_per_atom": 0, "magnetic_order": "none"}, "run_times": {"this_property": ["Our DFT code, r²SCAN single point with density of states (36 atoms, 48 k-points, 336-point k-mesh for the density of states): 93 s on 16 vCPUs (AMD EPYC)."]}}